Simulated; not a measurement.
{"material": "amorphous SiO₂/largely crystalline HfO₂ with an oxide layer of Be, at 10.9×10¹⁴ cations/cm²", "family": "thinner and thicker dipole layers between amorphous silica and largely crystalline hafnia", "design": {"dopant": "Be", "codopant": null, "share": 50, "cations": 12}, "added_cations_1e14_per_cm2": {"Be": 10.88}, "method": "Learned potentials made this structure. NEP89 quenched the two films, and PET-MAD relaxed them, and then, with every mass set to 25 u, melted the middle of the stack at 5000 K, held it at 3200 K for 4.5 ps, cooled it to 1400 K in 9 ps and then to 100 K, and relaxed it. r²SCAN at 500 eV (PAW, Γ point, dipole correction) then relaxed it for up to 12 steps, towards 0.12 eV/Å. Atoms tagged 0 stayed where the potentials put them, and those tagged 2 moved as one body. The undoped stacks' and crystalline oxides' values were calculated beforehand in the DFT code, with the same PAW files. A threshold shift is the vacuum step of a blank, which is the same stack with a layer of HfO₂, less this stack's. The blank's layer has as many cations as this one. What HSE06 adds to the blank is taken from a blank with eight. No cell was tested for whether bonds still join the silica to the hafnia.", "check_against_measurements": "At this dose the method failed its check. With La, Al and Y, mean shifts from the blank were 0.37 V off, where predicting no shift gives 0.29, though the three came out in the measured order. From the stack with no layer, which wasn't the check's zero, they were 0.20 V off. The measured values were interpolated or scaled from other doses, and the other elements and quantities are unchecked at this one. No measured shift was compared for Be.", "limits": "There is no silicon channel, gate metal or fixed charge, and the layer was put at the interface by hand. The potentials have no explicit long-range electrostatics. PET-MAD's energies favour large dipoles more than r²SCAN's do, so it probably exaggerates differences between layers. The slab's free faces can set its gap. The melt's height is fixed by an assumed volume for each oxide, which the added thickness mostly repeats.", "note": "This is one small glass. Its step scatters from glass to glass by 0.6 to 1.2 V, depending on the layer, so only the mean of many is a prediction. A state's shares are as the DFT code divides it among the atoms, and another division would give other shares.", "zero_of_the_shifts": "The blank only adds HfO₂ to HfO₂, which should shift nothing, yet its vacuum step lies 0.41 ± 0.05 V from that of the stack with no layer, for an unknown cause. So the zero of these shifts is unsure by about that much, and those from the blank were mostly more negative than the measured ones. This layer's mean shift is negative from the blank and positive from the stack with no layer, so the calculation doesn't show which way it moves a threshold.", "threshold_shift_of_all_cells_V": {"mean": -0.054, "standard_error": 0.084, "cells": 128, "mean_from_the_stack_with_no_layer": 0.356}, "r2SCAN": {"vacuum_step_hafnia_less_silica_eV": 0.017, "slab_gap_eV": 3.938, "highest_filled_state_shares": {"Si": 0.01, "O": 0.91, "Hf": 0.01, "Be": 0.07}, "lowest_empty_state_shares": {"Si": 0.04, "O": 0.4, "Hf": 0.53, "Be": 0.03}, "threshold_shift_V": -2.579, "largest_force_left_eV_per_angstrom": 0.089, "dopants": {"Be": {"effective_coordination_number": 3.24, "oxygen_bond_angstrom": 1.59, "share_of_its_oxygens_on_Si": 0.52, "share_of_its_oxygens_on_Hf": 0.52}}, "Si_O_Si_bridges": 39, "oxygens_on_one_Si": 18, "O_O_bonds": 0}, "structure_from_the_learned_potentials": {"cell_angstrom": [10.5, 10.5, 28.0], "elements": "Si O O O O O Si Si Si O O Si O O O O Si O Si O O Si Si O O O Si O O Si O O Si Si O Si O Si O O Si Si Si O O O O O Si O O O O O O O O O Si O O O Si O Si O Si O O O Si O Hf Hf Hf O O O O O O O O O O O O Hf Hf Hf O O Hf Hf Hf O Hf Hf O Hf Hf O O O O O Hf O O O Hf Hf O Hf O O O Hf O Hf O O O O O O O O Hf O O O O O O Hf Hf Hf O Hf O O O O O Be O O Be Be Be O O O Be O Be O Be O O Be Be Be Be Be O O", "tags": "111000101110100101011000000101000111100011001001010100101011011010010101222211222112211111121122212121211122111121112212211112222212212122211122111111111111111111111111", "positions_angstrom": [[8.197, 5.257, 11.27], [8.965, 5.267, 9.799], [1.79, 2.05, 11.037], [1.648, 9.165, 5.539], [3.771, 7.743, 5.162], [7.476, 1.032, 5.802], [0.618, 10.309, 15.283], [8.667, 5.42, 8.216], [4.185, 5.422, 14.238], [0.9, 8.219, 10.546], [0.827, 4.239, 11.843], [5.131, 8.196, 5.948], [7.894, 9.022, 14.599], [7.151, 5.95, 8.096], [3.136, 3.356, 7.105], [3.288, 5.471, 15.595], [9.757, 3.975, 6.193], [2.628, 0.498, 12.916], [4.71, 3.02, 7.077], [9.914, 2.792, 9.964], [1.67, 4.155, 9.376], [0.182, 9.459, 6.155], [2.316, 7.725, 5.858], [6.136, 0.165, 7.825], [9.752, 8.157, 5.818], [8.655, 4.036, 7.382], [6.038, 0.501, 6.265], [2.691, 10.108, 10.414], [9.465, 2.635, 5.388], [9.585, 5.342, 14.119], [4.958, 1.707, 6.139], [1.26, 6.576, 5.439], [10.224, 6.617, 6.003], [2.514, 8.567, 10.768], [4.7, 0.135, 17.496], [0.907, 3.249, 10.554], [9.435, 3.838, 14.806], [5.891, 5.716, 7.107], [1.317, 1.88, 8.406], [0.708, 3.971, 6.91], [6.011, 1.42, 8.995], [1.679, 4.299, 13.213], [0.189, 0.71, 8.565], [9.818, 6.382, 7.575], [7.319, 1.91, 14.785], [0.458, 9.828, 7.731], [9.933, 0.17, 5.44], [5.434, 0.869, 10.396], [9.016, 1.282, 6.156], [7.678, 1.03, 11.858], [6.062, 6.858, 5.933], [10.257, 0.109, 10.007], [9.345, 1.273, 7.777], [4.539, 5.926, 7.998], [9.071, 8.978, 11.879], [2.402, 7.455, 7.468], [7.369, 6.683, 11.244], [9.585, 5.311, 5.265], [10.042, 9.055, 10.487], [9.09, 6.451, 15.176], [4.741, 8.423, 7.519], [0.744, 5.315, 14.157], [7.861, 8.187, 10.977], [5.104, 2.772, 8.621], [6.282, 0.144, 11.569], [5.697, 9.625, 5.442], [1.774, 3.389, 7.975], [9.076, 5.509, 12.622], [5.662, 4.224, 6.507], [1.588, 3.023, 14.261], [3.788, 7.325, 8.275], [3.457, 7.611, 9.816], [4.403, 4.497, 22.399], [7.903, 9.75, 22.417], [6.152, 1.833, 21.302], [7.903, 0.718, 21.024], [2.494, 9.881, 18.502], [0.927, 7.26, 17.182], [6.154, 8.455, 22.786], [4.404, 3.244, 20.814], [7.906, 8.499, 20.831], [0.874, 1.954, 17.397], [4.754, 6.8, 13.736], [6.15, 5.644, 22.831], [6.149, 0.398, 22.838], [1.972, 0.74, 15.465], [6.164, 2.056, 19.031], [9.501, 0.87, 17.599], [4.37, 8.839, 18.682], [2.702, 6.292, 17.29], [5.972, 4.648, 18.897], [4.403, 0.717, 21.017], [5.435, 2.582, 15.289], [9.612, 6.154, 17.416], [4.402, 9.751, 22.414], [0.902, 0.718, 21.017], [0.902, 4.498, 22.404], [7.924, 3.606, 18.701], [4.405, 8.497, 20.83], [2.856, 0.985, 17.346], [7.901, 4.497, 22.402], [9.73, 4.653, 18.896], [2.652, 0.401, 22.835], [4.258, 2.659, 16.927], [6.33, 7.293, 19.095], [2.579, 7.42, 19.209], [2.654, 7.087, 21.311], [9.649, 3.205, 22.777], [9.66, 7.326, 19.151], [8.405, 2.659, 16.98], [4.434, 3.433, 18.784], [0.825, 8.668, 18.674], [9.656, 8.457, 22.787], [7.864, 8.861, 18.738], [3.72, 9.287, 14.296], [8.824, 8.314, 9.637], [7.903, 5.972, 21.019], [9.652, 1.836, 21.306], [5.382, 4.331, 14.536], [9.654, 7.088, 21.312], [2.654, 5.646, 22.832], [2.765, 2.106, 19.131], [9.553, 2.142, 19.205], [7.744, 5.355, 17.547], [0.642, 4.616, 16.79], [2.654, 3.206, 22.769], [0.898, 3.245, 20.82], [9.654, 0.4, 22.838], [2.653, 1.834, 21.3], [7.902, 3.245, 20.817], [0.303, 9.843, 16.824], [9.652, 5.646, 22.832], [0.904, 5.97, 21.018], [8.382, 7.891, 17.019], [0.903, 8.496, 20.83], [8.092, 0.234, 13.887], [0.902, 9.752, 22.413], [6.153, 7.088, 21.31], [6.151, 3.203, 22.771], [0.904, 3.505, 18.615], [2.762, 4.646, 18.523], [4.25, 7.516, 17.247], [4.404, 5.97, 21.013], [2.653, 8.458, 22.784], [7.626, 0.125, 17.56], [2.473, 1.582, 14.15], [9.725, 0.746, 15.038], [2.821, 8.254, 12.327], [0.616, 3.937, 15.355], [3.967, 8.038, 13.464], [8.494, 2.787, 15.455], [7.476, 2.056, 9.418], [3.191, 4.782, 13.067], [9.679, 9.915, 19.037], [6.156, 0.523, 18.28], [5.726, 0.089, 13.06], [7.743, 2.42, 11.027], [6.116, 9.781, 19.264], [2.328, 9.434, 13.465], [4.1, 1.617, 14.39], [7.489, 3.841, 11.441], [2.405, 0.742, 11.396], [8.864, 2.49, 8.909], [4.198, 0.12, 13.684], [6.566, 5.973, 18.367], [8.349, 7.86, 15.479], [6.581, 9.154, 11.007], [0.874, 9.298, 14.105]]}, "structure_after_r2SCAN": {"cell_angstrom": [10.5, 10.5, 28.0], "elements": "Si O O O O O Si Si Si O O Si O O O O Si O Si O O Si Si O O O Si O O Si O O Si Si O Si O Si O O Si Si Si O O O O O Si O O O O O O O O O Si O O O Si O Si O Si O O O Si O Hf Hf Hf O O O O O O O O O O O O Hf Hf Hf O O Hf Hf Hf O Hf Hf O Hf Hf O O O O O Hf O O O Hf Hf O Hf O O O Hf O Hf O O O O O O O O Hf O O O O O O Hf Hf Hf O Hf O O O O O Be O O Be Be Be O O O Be O Be O Be O O Be Be Be Be Be O O", "tags": "111000101110100101011000000101000111100011001001010100101011011010010101222211222112211111121122212121211122111121112212211112222212212122211122111111111111111111111111", "positions_angstrom": [[8.133, 5.266, 11.22], [8.968, 5.251, 9.786], [1.796, 2.083, 11.002], [1.648, 9.165, 5.539], [3.771, 7.743, 5.162], [7.476, 1.032, 5.802], [0.522, 10.345, 15.187], [8.667, 5.42, 8.216], [4.091, 5.474, 14.148], [0.864, 8.191, 10.443], [0.732, 4.25, 11.8], [5.131, 8.196, 5.948], [7.795, 9.04, 14.493], [7.151, 5.95, 8.096], [3.136, 3.356, 7.105], [3.175, 5.556, 15.482], [9.757, 3.975, 6.193], [2.559, 0.506, 12.856], [4.71, 3.02, 7.077], [9.908, 2.773, 9.934], [1.651, 4.172, 9.36], [0.182, 9.459, 6.155], [2.316, 7.725, 5.858], [6.136, 0.165, 7.825], [9.752, 8.157, 5.818], [8.655, 4.036, 7.382], [6.038, 0.501, 6.265], [2.627, 10.112, 10.355], [9.465, 2.635, 5.388], [9.502, 5.4, 14.05], [4.958, 1.707, 6.139], [1.26, 6.576, 5.439], [10.224, 6.617, 6.003], [2.462, 8.568, 10.725], [4.582, 0.218, 17.381], [0.877, 3.259, 10.53], [9.332, 3.889, 14.705], [5.891, 5.716, 7.107], [1.317, 1.88, 8.406], [0.708, 3.971, 6.91], [5.991, 1.414, 8.988], [1.595, 4.352, 13.16], [0.189, 0.71, 8.565], [9.818, 6.382, 7.575], [7.205, 1.961, 14.702], [0.458, 9.828, 7.731], [9.933, 0.17, 5.44], [5.378, 0.878, 10.371], [9.016, 1.282, 6.156], [7.615, 1.018, 11.813], [6.062, 6.858, 5.933], [10.227, 0.091, 9.99], [9.345, 1.273, 7.777], [4.539, 5.926, 7.998], [9.032, 8.897, 11.783], [2.402, 7.455, 7.468], [7.284, 6.673, 11.1], [9.585, 5.311, 5.265], [10.0, 9.016, 10.409], [8.998, 6.51, 15.092], [4.741, 8.423, 7.519], [0.655, 5.367, 14.083], [7.81, 8.172, 10.865], [5.104, 2.772, 8.621], [6.221, 0.12, 11.525], [5.697, 9.625, 5.442], [1.774, 3.389, 7.975], [8.994, 5.584, 12.553], [5.662, 4.224, 6.507], [1.521, 3.072, 14.196], [3.788, 7.325, 8.275], [3.449, 7.619, 9.808], [4.283, 4.574, 22.282], [7.783, 9.826, 22.3], [6.033, 1.91, 21.185], [7.783, 0.794, 20.908], [2.375, 9.96, 18.399], [0.812, 7.33, 17.073], [6.035, 8.532, 22.669], [4.284, 3.321, 20.697], [7.787, 8.576, 20.715], [0.748, 2.032, 17.267], [4.706, 6.831, 13.63], [6.031, 5.721, 22.715], [6.03, 0.475, 22.721], [1.869, 0.783, 15.362], [6.041, 2.129, 18.907], [9.383, 0.939, 17.508], [4.251, 8.914, 18.566], [2.583, 6.367, 17.195], [5.829, 4.738, 18.756], [4.283, 0.794, 20.9], [5.325, 2.627, 15.238], [9.502, 6.227, 17.33], [4.283, 9.828, 22.297], [0.783, 0.795, 20.901], [0.783, 4.575, 22.288], [7.796, 3.694, 18.595], [4.285, 8.573, 20.714], [2.734, 1.058, 17.255], [7.782, 4.574, 22.286], [9.611, 4.728, 18.793], [2.533, 0.478, 22.718], [4.11, 2.741, 16.819], [6.224, 7.367, 18.978], [2.46, 7.501, 19.086], [2.535, 7.164, 21.194], [9.53, 3.282, 22.661], [9.553, 7.403, 19.045], [8.28, 2.748, 16.876], [4.307, 3.516, 18.684], [0.705, 8.739, 18.568], [9.536, 8.534, 22.671], [7.735, 8.943, 18.633], [3.647, 9.304, 14.258], [8.774, 8.324, 9.519], [7.784, 6.049, 20.902], [9.532, 1.912, 21.189], [5.264, 4.358, 14.452], [9.535, 7.165, 21.196], [2.535, 5.722, 22.715], [2.629, 2.183, 19.016], [9.436, 2.225, 19.086], [7.625, 5.435, 17.435], [0.537, 4.682, 16.693], [2.534, 3.282, 22.653], [0.778, 3.322, 20.703], [9.534, 0.477, 22.722], [2.533, 1.911, 21.184], [7.783, 3.322, 20.7], [0.187, 9.906, 16.72], [9.533, 5.722, 22.715], [0.785, 6.047, 20.901], [8.276, 7.964, 16.923], [0.784, 8.572, 20.714], [7.982, 0.273, 13.851], [0.783, 9.829, 22.296], [6.034, 7.164, 21.194], [6.032, 3.28, 22.654], [0.782, 3.568, 18.512], [2.641, 4.725, 18.423], [4.142, 7.572, 17.148], [4.284, 6.047, 20.897], [2.533, 8.534, 22.668], [7.507, 0.208, 17.444], [2.398, 1.614, 14.074], [9.646, 0.782, 14.89], [2.747, 8.276, 12.285], [0.528, 3.971, 15.295], [3.901, 8.067, 13.418], [8.356, 2.875, 15.363], [7.456, 2.045, 9.404], [3.098, 4.846, 12.966], [9.557, 9.995, 18.93], [6.032, 0.602, 18.166], [5.64, 0.056, 12.997], [7.66, 2.415, 11.018], [5.99, 9.864, 19.155], [2.262, 9.461, 13.424], [4.032, 1.636, 14.314], [7.436, 3.845, 11.394], [2.37, 0.752, 11.345], [8.849, 2.469, 8.914], [4.132, 0.132, 13.646], [6.437, 6.056, 18.233], [8.241, 7.898, 15.399], [6.546, 9.161, 10.91], [0.808, 9.312, 14.033]]}, "run_times": ["melt and quench of 2 cells with the learned potential PET-MAD, 64 runs (168 atoms): 2,757 to 4,748 s each on 4 vCPUs (AMD EPYC, Intel Xeon).", "r²SCAN relaxation, 128 runs (168 atoms): 110 to 756 s each on 16 vCPUs (AMD EPYC, Intel Xeon).", "HSE06 single point, 4 runs (168 atoms): 396 to 638 s each on 16 vCPUs (AMD EPYC, Intel Xeon)."]}